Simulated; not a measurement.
{"property": "core-level binding energies and their shifts (XPS)", "surface": "amorphous SiO₂ with 4.1 OH per nm²", "species": "acetone (acetone), after a reaction on the surface. Its O is bonded to 1 Si of the surface; 1 of its C is bonded to 1 O of the surface. It has gone into one of the slab's bonds. Within the slab 1 Si–O bond opened.", "structure_from": "r²SCAN+rVV10 in our DFT code relaxed it, after a search with a learned potential. That search was for the whole adsorbate and met this product on the way, so other products may lie lower, and the barrier to it wasn't calculated. In that functional it lies at -1.30 eV from the clean slab and the free adsorbate.", "series": ["Core levels of the products of the adsorption of aldehydes and ketones on amorphous SiO₂ with 4.1 OH per nm², changing the groups on the carbonyl", "Core levels of the products of the adsorption of acetone on hydroxylated amorphous oxides, changing the oxide", "Core levels of the products of the adsorption of acetone on hydroxylated SiO₂, changing its form and face", "Core levels of the products of the adsorption of acetone on the metals, nitrides and oxides that meet in selective deposition, changing the surface", "Core levels of the products of the adsorption of acetone on amorphous SiO₂, changing how the surface is ended"], "slab": "The slab was cut from a glass that the learned potential PET-MAD-S 1.6 quenched from the melt, and that r²SCAN+rVV10 relaxed to zero stress. Its lower part is held, and the cut bonds there are capped with H or OH. That potential chose which silanols to condense, and annealed the top, and r²SCAN+rVV10 then chose among several forms. Here its cell has 61 O, 29 Si, 18 H and 3 C in all, on 1.45 nm², which makes 0.69 of the added species per nm². This is one patch of 1.5 nm² of one glass, whose sites differ from each other and from other patches'. It has strained small rings, and hollows about 5 Å deep. The clean face is metastable, as a rearranged form of a slab of 101 atoms lies about 1.6 eV lower in r²SCAN+rVV10.", "definition": "A binding energy is the energy that takes one electron out of that atom's core shell, with the other electrons relaxed and the nuclei held, as in the main line of an X-ray photoelectron spectrum (XPS). It counts from the clean face's vacuum level, with the substrate's own lines held where they are on the clean face, as spectra are aligned in practice. A measured spectrum counts from the sample's Fermi level, and so lies several eV lower, so it's the distances between the lines here, the substrate's included, that compare with one. A shift is this line less the other, so that a positive one is a higher binding energy. Its initial-state part is the change in the depth of the shell's Kohn–Sham level without a hole, and its final-state part is the rest, which is negative where the hole is better screened. Satellites, multiplets and vibrations are left out.", "method": "Plane-wave PAW DFT in VASP 6.6.1, in r²SCAN, HSE06 and PBEsol, all on that one structure, with a cutoff of 450 eV, real-space projectors, Gaussian smearing of 0.05 eV, the Γ point, and the Coulomb kernel cut off across the vacuum. The PAW files are O, Si_GW, H and C. Each energy is the difference of two self-consistent total energies, with and without the hole (ΔSCF). The hole is spherical and has no spin, and the rest of the core is frozen. The runs have no spin. The electron leaves the slab. Our own classical correction turns the thin slab, with a hole in every cell, into a thick solid with one hole. It treats the hole as a charge in a layered dielectric (after Komsa and Pasquarello, Phys. Rev. Lett. 110, 095505, 2013), whose permittivity is the slab's own answer to a field in r²SCAN. With a hole the bands' fillings are held, with few or no empty bands, so VASP's warnings of too few bands and of their order are expected. The energy is minimised until a step gains under 3 meV, or for at most 16 steps (twice, if those still gain over 30), in PBEsol from the ground state's orbitals, and then in each other functional from the last one's. That aims at the state which grows out of the ground state, though where the hole pulls an empty level down, electrons can drift into it. Charges are Bader's, from critic2, and count the hole's own. They're only a rough guide to a shift, since a hole makes its atom's basin swell, and the border between two atoms of one element moves easily. So a species' gain of Bader electrons overstates what the hole draws from the slab, most of all where its atom is bonded to the surface. A bond here is a distance within about 0.4 Å of the sum of two covalent radii.", "scale": "The calculation gives only differences, so each functional is made to match one measured line of each element, which no shift depends on: O 1s at 539.9 eV in H2O gas (as given by Ozaki et al., 2016); C 1s at 290.84 eV in CH4 gas (as given by Wang and Chong, 2025); Si 2p3/2 at 107.1 eV in SiH4 gas (our estimate from the 107.3 eV that Ozaki et al., 2016 give for Si 2p, which we take for the doublet's centre).", "known_errors": "Our lab check was on OH, water and small molecules on oxides, half of them on TiO₂. r²SCAN missed 14 measured shifts between two lines of one element in one sample by 0.30 eV on average, or 11% of their mean size (HSE06 by 0.31 eV and PBEsol by 0.29 eV), and by 1.1 at most, and had the right sign in 14 of the 14 of 0.2 eV or more. It missed 4 distances between lines of unlike elements by 0.34 eV on average, or 0.16% (HSE06 by 0.26 eV and PBEsol by 0.53 eV), and by 0.5 at most. That met our own marks. It had no case like this one, with such a species on this sort of substrate, so these values' errors may be larger. On the molecules by which we chose the PAW files, r²SCAN's shifts differed on average from those of all-electron PySCF, whose whole core relaxes, by 0.03 eV for O (2%; 8 molecules; 0.05 eV in the final-state part alone), 0.05 eV for C (1%; 10 molecules; 0.03 eV in the final-state part alone) and 0.18 eV for Si (7%; 6 molecules; 0.11 eV in the final-state part alone). In tests on a few insulators and semiconductors, a line moved by 0.03 eV on average and 0.16 at most with the holes twice as far apart, at the same coverage (21 holes, in PBEsol); by 0.03 eV on average and 0.10 at most with a thicker slab (9 holes, in PBEsol); by 0.01 eV on average and 0.08 at most with a finer k-mesh (15 holes, in PBEsol); by 0.03 eV on average and 0.13 at most with a cutoff of 600 eV and exact projectors (9 holes, in r²SCAN). Between our thin slabs of one compound, the distance of the substrate's own lines from each other varies by up to about 0.4 eV (0.7 in SrTiO₃). No shift of a surface species from a free molecule was checked against measurements, and such a one also has the error of the face's vacuum level. The lines are for this coverage, and include the field of the species in the other cells. In three PBEsol tests outside metals, a quarter of the coverage moved a line by 0.14 to 0.37 eV, or 14 to 27% of the species' change to the vacuum level. A line also depends on its structure: bonds 0.02 Å shorter moved one molecule's Hf 4f by 0.22 eV.", "substrate": {"about": "Its own lines are of a hole on one atom near the clean slab's middle, which is only 5 Å under its outermost atoms, moved by their initial-state shifts to the mean of that element's atoms there.", "binding_energy_eV": {"Si 2p3/2": {"r²SCAN": 108.86, "HSE06": 108.91, "PBEsol": 108.59}, "O 1s": {"r²SCAN": 538.2, "HSE06": 538.17, "PBEsol": 538.16}}, "standard_deviation_of_those_atoms'_levels_in_r²SCAN_eV": {"Si": 0.18, "O": 0.16}, "electronic_permittivity_in_the_slab's_middle_in_r²SCAN": 2.3, "change_of_the_vacuum_level_from_the_clean_face's_in_r²SCAN_eV": -0.44}, "lines": [{"line": "O 1s", "atom": "O1", "which_is": "O in C3H6O, bonded to C, and to Si of the surface", "atoms_like_it_with_itself": 1, "bond_lengths_ang": {"C": [1.44], "surface Si": [1.63]}, "hydrogen_bonds": ["accepted from O, 1.82 Å from the H"], "height_over_the_clean_face's_outermost_heavy_atom_ang": -0.9, "binding_energy_eV": {"r²SCAN": 538.41, "HSE06": 538.42, "PBEsol": 538.46}, "shifts": [{"from": "the substrate's own line", "eV": {"r²SCAN": 0.21, "HSE06": 0.25, "PBEsol": 0.3}, "initial-state_part_in_r²SCAN_eV": 0.4, "final-state_part_in_r²SCAN_eV": -0.19}, {"from": "free acetone's O bonded to C", "eV": {"r²SCAN": 0.63, "HSE06": 0.62, "PBEsol": 0.57}, "initial-state_part_in_r²SCAN_eV": 1.74, "final-state_part_in_r²SCAN_eV": -1.11}], "in_r²SCAN": {"bader_charge_without_and_with_the_hole_e": [-1.4, -0.8], "species'_gain_of_bader_electrons_with_the_hole": 0.27, "correction_for_the_hole's_images_already_included_eV": 2.23}}, {"line": "C 1s", "atom": "C2", "which_is": "C in C3H6O, bonded to O and 2 C, and to O of the surface", "atoms_like_it_with_itself": 1, "bond_lengths_ang": {"O": [1.44], "C": [1.51, 1.52], "surface O": [1.42]}, "height_over_the_clean_face's_outermost_heavy_atom_ang": -0.9, "binding_energy_eV": {"r²SCAN": 294.38, "HSE06": 294.52, "PBEsol": 294.31}, "shifts": [{"from": "free acetone's C bonded to O and 2 C", "eV": {"r²SCAN": 0.68, "HSE06": 0.68, "PBEsol": 0.61}, "initial-state_part_in_r²SCAN_eV": 2.04, "final-state_part_in_r²SCAN_eV": -1.36}], "in_r²SCAN": {"bader_charge_without_and_with_the_hole_e": [1.02, -0.05], "species'_gain_of_bader_electrons_with_the_hole": 0.63, "correction_for_the_hole's_images_already_included_eV": 2.24}}, {"line": "C 1s", "atom": "C3", "which_is": "C in C3H6O, bonded to 3 H and C", "atoms_like_it_with_itself": 1, "bond_lengths_ang": {"H": [1.09, 1.09, 1.09], "C": [1.51]}, "height_over_the_clean_face's_outermost_heavy_atom_ang": 0.2, "binding_energy_eV": {"r²SCAN": 290.43, "HSE06": 290.46, "PBEsol": 290.39}, "shifts": [{"from": "free acetone's C bonded to 3 H and C", "eV": {"r²SCAN": -0.69, "HSE06": -0.71, "PBEsol": -0.74}, "initial-state_part_in_r²SCAN_eV": 0.22, "final-state_part_in_r²SCAN_eV": -0.91}], "in_r²SCAN": {"bader_charge_without_and_with_the_hole_e": [0.07, -1.11], "species'_gain_of_bader_electrons_with_the_hole": 0.17, "correction_for_the_hole's_images_already_included_eV": 2.33}}, {"line": "C 1s", "atom": "C4", "which_is": "C in C3H6O, bonded to 3 H and C", "atoms_like_it_with_itself": 1, "bond_lengths_ang": {"H": [1.09, 1.09, 1.09], "C": [1.52]}, "height_over_the_clean_face's_outermost_heavy_atom_ang": -0.6, "binding_energy_eV": {"r²SCAN": 290.78, "HSE06": 290.8, "PBEsol": 290.71}, "shifts": [{"from": "free acetone's C bonded to 3 H and C", "eV": {"r²SCAN": -0.35, "HSE06": -0.36, "PBEsol": -0.42}, "initial-state_part_in_r²SCAN_eV": 0.66, "final-state_part_in_r²SCAN_eV": -1.01}], "in_r²SCAN": {"bader_charge_without_and_with_the_hole_e": [0.05, -1.09], "species'_gain_of_bader_electrons_with_the_hole": 0.17, "correction_for_the_hole's_images_already_included_eV": 2.26}}, {"line": "O 1s", "atom": "O5", "which_is": "surface O bonded to Si, and to C of the species", "atoms_like_it_with_itself": 1, "bond_lengths_ang": {"Si": [1.62], "species C": [1.42]}, "height_over_the_clean_face's_outermost_heavy_atom_ang": -2.1, "binding_energy_eV": {"r²SCAN": 538.12, "HSE06": 538.1, "PBEsol": 538.13}, "shifts": [{"from": "the substrate's own line", "eV": {"r²SCAN": -0.09, "HSE06": -0.07, "PBEsol": -0.03}, "initial-state_part_in_r²SCAN_eV": 0.08, "final-state_part_in_r²SCAN_eV": -0.17}], "in_r²SCAN": {"bader_charge_without_and_with_the_hole_e": [-1.41, -0.8], "correction_for_the_hole's_images_already_included_eV": 2.16}}, {"line": "Si 2p3/2", "atom": "Si6", "which_is": "surface Si bonded to 3 O, and to O of the species", "atoms_like_it_with_itself": 1, "bond_lengths_ang": {"O": [1.6, 1.6, 1.64], "species O": [1.63]}, "height_over_the_clean_face's_outermost_heavy_atom_ang": -1.3, "binding_energy_eV": {"r²SCAN": 109.01, "HSE06": 109.06, "PBEsol": 108.76}, "shifts": [{"from": "the substrate's own line", "eV": {"r²SCAN": 0.15, "HSE06": 0.15, "PBEsol": 0.17}, "initial-state_part_in_r²SCAN_eV": 0.0, "final-state_part_in_r²SCAN_eV": 0.15}], "in_r²SCAN": {"bader_charge_without_and_with_the_hole_e": [3.23, 3.49], "correction_for_the_hole's_images_already_included_eV": 2.2}}], "agreement_of_the_functionals": {"shifts_whose_sign_they_agree_on": 6, "shifts_whose_sign_they_disagree_on": 0, "other_shifts_within_0.1_eV_of_zero_in_one_or_more": 1, "their_mean_span": "0.06 eV, or 15% of the shifts' mean size"}, "clean_face's_top_atoms'_binding_energies_in_r²SCAN_eV": ["O bonded to H and Si, 0.0 Å deep: 537.80", "O bonded to H and Si, 0.4 Å deep: 538.92", "Si bonded to 4 O, 1.7 Å deep: 108.88", "O bonded to 2 Si, 2.8 Å deep: 538.15"], "structure": {"about": "In Å, with z along the outward normal. The atoms with lines are numbered, and the rest of the species and the slab's nearest atoms follow.", "cell_ang": [[12.048, 0.0, 0.0], [-0.184, 12.041, 0.0], [0.0, 0.0, 22.0]], "atoms": ["O1 0.00 0.00 0.00", "C2 1.03 -1.01 0.00", "C3 0.62 -2.01 1.06", "C4 2.38 -0.39 0.30", "O5 0.98 -1.63 -1.27", "Si6 0.08 1.58 -0.40", "H 1.37 -2.79 1.15", "H 0.50 -1.50 2.01", "H -0.33 -2.48 0.78", "H 3.15 -1.17 0.30", "H 2.37 0.06 1.29", "H 2.65 0.37 -0.44", "O 0.69 1.76 -1.87", "O -1.40 2.14 -0.24", "Si 1.98 -1.82 -2.54", "O 1.09 2.44 0.56", "H -1.56 -0.90 -0.27", "H 0.94 2.39 1.51", "O 2.66 -4.34 0.00", "O 4.83 -2.69 -0.41", "H -2.37 -3.47 -0.32", "O 2.73 -0.43 -2.90", "O -2.41 -1.37 -0.36", "O 1.13 -2.24 -3.84", "O 3.06 -3.00 -2.25", "O 0.18 -4.91 -0.61", "O -2.36 -4.39 -0.02", "Si 3.79 -3.78 -1.02", "O -1.34 -1.59 -3.25", "Si 0.54 2.29 -3.39", "O 5.17 -0.52 -2.04", "Si 4.20 0.15 -3.17", "Si -2.97 2.40 -0.58", "Si 1.65 -5.54 -0.49", "Si 5.85 -1.82 -1.35", "H 1.78 -7.67 0.35"]}, "run_times": ["the ground state of a slab in VASP, in PBEsol and then r²SCAN and then HSE06, with its answer to a field (111 atoms): 1,233 s on 16 vCPUs (AMD EPYC).", "a core hole of a slab in VASP, in PBEsol and then r²SCAN and then HSE06, 6 runs (111 atoms): 391 to 720 s each on 16 vCPUs (AMD EPYC, Intel Xeon)."]}